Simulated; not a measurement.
{"reaction": "Rh(iPr-amd)(C2H4)2 → Rh(iPr-amd)(C2H4) + C2H4", "what": "Loss of C2H4 from (N,N'-diisopropylacetamidinato)bis(ethylene)rhodium as a neutral molecule, in the gas", "ligands": {"iPr-amd": "N,N'-diisopropylacetamidinato", "C2H4": "ethylene"}, "about": "Each species is calculated as one uncharged molecule in vacuum, in its lowest form found, whatever its form in a real solid, liquid or vapour. Molecules are chosen to fill series, and some have never been made.", "series": ["Loss of C2H4 from Rh(C2H4)2Z as a neutral molecule, in the gas"], "method": {"program": "The DFT code, in Gaussian basis sets, with all electrons and scalar relativity (X2C).", "structures": "Shapes, conformers and spins were searched with the learned potential OrbMol-v2. The lowest few of each spin were then relaxed in PBE0-D3(BJ), which also gave the harmonic vibrations. That used x2c-TZVPPall on C and H, and the energies' basis on other atoms.", "energies": "Single points on those structures, each with a search for lower electronic states, in x2c-TZVPPall (quadruple zeta from K on) with added diffuse functions, and with no counterpoise correction. Open shells are unrestricted, and so is a singlet where that lowers it. Each species has the spin that is lowest in ωB97M-V, which is the main method. ωB97M(2) is a double hybrid. Its second-order term can fail badly for a partly filled d shell, above all in the first row.", "CCSD(T)": "On restricted Hartree–Fock orbitals, in x2c-TZVPPall, plus MP2's change on going to x2c-QZVPPall with added diffuse functions. Hf to Hg instead have cc-pwCVTZ-PP and cc-pwCVQZ-PP, with core potentials. The valence is correlated, with any shells just under it, and the rest is frozen. It isn't extrapolated to a complete basis.", "thermal_terms": "An ideal gas at 1 bar, of rigid rotors with PBE0-D3(BJ)'s unscaled harmonic vibrations. The entropy of modes under about 100 cm⁻¹ is damped by Grimme's formula. Only one conformer counts, so entropies and free energies of floppy molecules are rough. All the methods share these terms, and the spin–orbit shift.", "charges_and_bond_orders": "Intrinsic charges and spin populations come from the DFT code's own form of intrinsic atomic orbitals, and bond orders are Wiberg–Mayer indices in similar orbitals.", "spin_orbit_coupling": "Its shift is that of self-consistent two-component PBE0, in a triple-zeta basis with spin–orbit core potentials on heavy atoms. A light degenerate radical has its first-order lowering instead, and a free F, Cl or Br atom has its hydride's shift plus that lowering (an atom's from the DFT code's built-in PBE atom)."}, "check_against_measurements": "This reaction counts as unchecked, as the check had too few cases like it. On 25 measured binding enthalpies of neutral ligands (mostly CO on transition metals, and amines and ethers on group 13), ωB97M-V is off by a mean of 13 kJ/mol (12%), and misses the marks that were set beforehand.", "check_of_the_search": "Of 139 random reactions that were searched again, with 2.5 times the effort and other random starts, 0 of 263 species and 2 of 32 saddles came out over 4 kJ/mol lower. The largest fall in a barrier was 41 kJ/mol (13%). The reaction enthalpies moved by a mean of 0.1 kJ/mol (0.04%). That leaves out 1 whose repeat hadn't ended.", "products_less_reactants": {"enthalpy_at_298_K_kJ_per_mol": {"ωB97M-V": 139.1, "PBE0-D3(BJ)": 151.2, "r²SCAN-D4": 163.2, "ωB97M(2)": 162.9, "CCSD(T)": 158.6}, "agreement": "The 5 values agree on its sign. They span 24 kJ/mol, or 17% of ωB97M-V's.", "its_parts_kJ_per_mol": {"ωB97M-V electronic energy": 148.8, "spin–orbit shift": -0.6, "PBE0-D3(BJ) zero-point energy": -13.6, "heating to 298 K": 4.4}, "PBE0-D3(BJ)_entropy_at_298_K_J_per_mol_K": 185, "ωB97M-V_Gibbs_energy_at_1_bar_kJ_per_mol": {"298 K": 84, "500 K": 47, "700 K": 11}, "D3(BJ)_dispersion's_part_of_PBE0's_value_kJ_per_mol": 20.1}, "the_broken_bond_in_PBE0-D3(BJ)": {"ligand": "C2H4", "binds": "by 2 of its 2 possible donor atoms", "distances_Å": {"Rh–C": [2.104, 2.12]}, "sum_of_those_bonds'_orders": 1.06, "ligand's_intrinsic_charge_e": -0.13, "ligand's_Bader_charge_e": -0.1, "electronic_energy_to_part_the_unrelaxed_fragments_kJ_per_mol": 213, "their_relaxation_afterwards_kJ_per_mol": {"the rest": -18, "the ligand": -34}}, "ceilings_on_the_rate": {"method": "A rough ceiling, as no path was searched: the equilibrium constant, times the rate at which the two products would rejoin if every collision of hard spheres 5 Å across did so, and at most kT/h. A barrier to rejoining, a change of spin or the need to line up makes the real rate lower, perhaps by powers of ten. It's the forward rate alone, in the high-pressure limit, so a small molecule at a reactor's pressure can be far slower, and a surface far faster. The rates aren't checked against measurements, and an error of 10 kJ/mol changes one 8-fold at 300 °C. The methods share their entropies, whose error can be tenfold too, and isn't in the spread.", "200 °C": {"log10_of_the_rate_per_s": {"ωB97M-V": 4.2, "PBE0-D3(BJ)": 2.8, "r²SCAN-D4": 1.5, "ωB97M(2)": 1.5, "CCSD(T)": 2.0}, "spread_across_methods_in_powers_of_ten": 2.7, "in_ωB97M-V": {"set_by": "the products' parting", "ΔH_kJ_per_mol": 138, "log10_of_the_prefactor_of_exp(−ΔH/RT)_per_s": 19.4}}, "300 °C": {"log10_of_the_rate_per_s": {"ωB97M-V": 6.8, "PBE0-D3(BJ)": 5.7, "r²SCAN-D4": 4.6, "ωB97M(2)": 4.6, "CCSD(T)": 5.0}, "spread_across_methods_in_powers_of_ten": 2.2, "in_ωB97M-V": {"set_by": "the products' parting", "ΔH_kJ_per_mol": 136, "log10_of_the_prefactor_of_exp(−ΔH/RT)_per_s": 19.2}}, "400 °C": {"log10_of_the_rate_per_s": {"ωB97M-V": 8.6, "PBE0-D3(BJ)": 7.6, "r²SCAN-D4": 6.7, "ωB97M(2)": 6.7, "CCSD(T)": 7.0}, "spread_across_methods_in_powers_of_ten": 1.9, "in_ωB97M-V": {"set_by": "the products' parting", "ΔH_kJ_per_mol": 135, "log10_of_the_prefactor_of_exp(−ΔH/RT)_per_s": 19.0}}}, "species": [{"species": "Rh(iPr-amd)(C2H4)2", "name": "(N,N'-diisopropylacetamidinato)bis(ethylene)rhodium", "formula": "C12H25N2Rh", "spin": "singlet", "spins_tried": ["singlet", "triplet"], "starts_relaxed": {"by the learned potential": 50, "by DFT, until clearly higher": 2}, "in_PBE0-D3(BJ)": {"bonds_to_the_centre": [{"ligand": "iPr-amd", "count": 1, "binds": "by 2 of its 2 possible donor atoms", "distances_Å": {"Rh–N": [2.085, 2.09]}, "sum_of_those_bonds'_orders": 0.82, "ligand's_intrinsic_charge_e": -0.37}, {"ligand": "C2H4", "count": 2, "binds": "by 2 of its 2 possible donor atoms", "distances_Å": {"Rh–C": [2.104, 2.12]}, "sum_of_those_bonds'_orders": 1.06, "ligand's_intrinsic_charge_e": -0.13}], "angles_degrees": {"C2H4–Rh–C2H4": [94], "C2H4–Rh–N": [101, 102, 164, 165], "N–Rh–N": [64]}, "centre's_charge_e": {"intrinsic": 0.64, "Bader": 0.65}, "dipole_moment_D": 2.0, "highest_filled_level_eV": -5.48, "orbital_gap_eV": 4.61, "zero_point_energy_kJ_per_mol": 929.8, "entropy_at_298_K_J_per_mol_K": 586, "strongest_harmonic_infrared_bands_[cm⁻¹,km/mol]": [[1261, 96], [1369, 90], [1532, 122], [1566, 303], [3132, 162]], "atoms_Å": "Rh 0.000 0.000 0.000; C 2.863 2.708 0.806; C 2.440 1.542 1.693; C 3.421 0.387 1.583; N 1.101 1.090 1.395; C 0.011 1.701 1.833; C 0.003 2.897 2.736; N -1.097 1.125 1.379; C -2.382 1.778 1.486; C -3.505 0.756 1.481; C -2.591 2.813 0.384; H 2.835 2.414 -0.246; H 3.878 3.034 1.043; H 2.192 3.559 0.929; H 2.474 1.882 2.736; H 4.414 0.696 1.917; H 3.094 -0.453 2.196; H 3.509 0.044 0.551; H -0.670 2.727 3.578; H 0.993 3.118 3.124; H -0.358 3.777 2.202; H -2.428 2.303 2.449; H -4.462 1.238 1.690; H -3.585 0.270 0.507; H -3.331 -0.012 2.236; H -2.558 2.334 -0.596; H -3.559 3.310 0.490; H -1.813 3.578 0.402; C 1.483 -0.223 -1.476; C 1.405 -1.402 -0.743; H 1.077 -0.169 -2.479; H 2.250 0.512 -1.260; H 2.106 -1.616 0.055; H 0.934 -2.276 -1.177; C -1.480 -1.423 -0.466; C -1.447 -0.460 -1.470; H -1.066 -2.409 -0.634; H -2.212 -1.372 0.330; H -2.174 0.343 -1.494; H -1.004 -0.694 -2.432"}}, {"species": "Rh(iPr-amd)(C2H4)", "name": "(N,N'-diisopropylacetamidinato)(ethylene)rhodium", "formula": "C10H21N2Rh", "spin": "singlet", "spins_tried": ["singlet", "triplet"], "starts_relaxed": {"by the learned potential": 98, "by DFT, until clearly higher": 4}, "in_PBE0-D3(BJ)": {"bonds_to_the_centre": [{"ligand": "iPr-amd", "count": 1, "binds": "by 2 of its 2 possible donor atoms", "distances_Å": {"Rh–N": [1.994, 2.072]}, "sum_of_those_bonds'_orders": 1.11, "ligand's_intrinsic_charge_e": -0.21}, {"ligand": "C2H4", "count": 1, "binds": "by 2 of its 2 possible donor atoms", "distances_Å": {"Rh–C": [2.069, 2.085]}, "sum_of_those_bonds'_orders": 1.16, "ligand's_intrinsic_charge_e": -0.24}], "angles_degrees": {"C2H4–Rh–N": [109, 172], "N–Rh–N": [64]}, "centre's_charge_e": {"intrinsic": 0.45, "Bader": 0.54}, "dipole_moment_D": 2.46, "highest_filled_level_eV": -5.13, "orbital_gap_eV": 3.84, "zero_point_energy_kJ_per_mol": 782.0, "entropy_at_298_K_J_per_mol_K": 553, "strongest_harmonic_infrared_bands_[cm⁻¹,km/mol]": [[1361, 89], [1454, 98], [1540, 211], [1576, 231], [3123, 73]], "atoms_Å": "Rh 0.000 0.000 0.000; C 2.480 -0.585 2.820; C 2.961 -0.263 1.410; C 3.347 1.200 1.284; N 1.946 -0.566 0.432; C 1.700 -1.770 -0.045; C 2.529 -2.993 0.180; N 0.582 -1.746 -0.766; C -0.155 -2.934 -1.130; C -1.038 -2.652 -2.332; C -0.959 -3.502 0.034; H 1.569 -0.023 3.038; H 3.235 -0.320 3.565; H 2.250 -1.647 2.926; H 3.856 -0.865 1.205; H 2.480 1.834 1.487; H 4.135 1.460 1.994; H 3.695 1.421 0.275; H 2.108 -3.600 0.984; H 2.559 -3.607 -0.719; H 3.547 -2.728 0.455; H 0.581 -3.689 -1.435; H -1.821 -1.936 -2.077; H -1.519 -3.568 -2.678; H -0.450 -2.234 -3.150; H -0.310 -3.780 0.866; H -1.666 -2.757 0.400; H -1.516 -4.390 -0.274; C -2.080 0.094 -0.119; C -1.498 0.774 -1.198; H -2.459 0.658 0.732; H -2.562 -0.867 -0.255; H -1.427 1.861 -1.177; H -1.487 0.352 -2.197"}}, {"species": "C2H4", "name": "ethylene", "formula": "C2H4", "smiles": "C=C", "spin": "singlet"}], "run_times": ["search over shapes, conformers and spins, with the learned potential OrbMol-v2, 3 runs (6 to 40 atoms): 14 to 961 s each on 4 vCPUs (AMD EPYC).", "PBE0-D3(BJ) relaxations and vibrations, in the DFT code, 2 runs (34 to 40 atoms): 543 to 1,151 s each on 16 vCPUs (AMD EPYC).", "single points in four functionals, with PBE0's charges and bond orders, in the DFT code, 2 runs (34 to 40 atoms): 493 to 605 s each on 16 vCPUs (AMD EPYC).", "PBE0-D3(BJ) relaxations and vibrations, in the DFT code (6 atoms): 10 s on 4 vCPUs (AMD EPYC).", "single points in four functionals, with PBE0's charges and bond orders, in the DFT code (6 atoms): 17 s on 4 vCPUs (AMD EPYC).", "PBE0 single points without and with spin–orbit coupling, in the DFT code, 2 runs (34 to 40 atoms): 32 to 44 s each on 16 vCPUs (AMD EPYC).", "CCSD(T) in a triple-zeta basis, and MP2 in a quadruple-zeta one, in the DFT code, 2 runs (34 to 40 atoms): 94 to 157 s each on one H200.", "PBE0 single points without and with spin–orbit coupling, in the DFT code (6 atoms): 3 s on 4 vCPUs (AMD EPYC).", "CCSD(T) in a triple-zeta basis, and MP2 in a quadruple-zeta one, in the DFT code (6 atoms): 5 s on 4 vCPUs (AMD EPYC).", "PBE0-D3(BJ) single points of the two unrelaxed fragments, in the DFT code (34 atoms): 36 s on 16 vCPUs (AMD EPYC)."]}